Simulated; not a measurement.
{"formula": "Cs3KAu2Sb2", "space_group": "Pm", "property": "band gap", "method": {"name": "HSE06, without phonons or spin–orbit coupling, but for the values that name the coupling", "program": "dft", "known_error": "In our tests on 150 semiconductors to which it gave 1 to 4 eV, HSE06 missed the measured gap by 0.3 eV on average, and was up to about 1 eV too narrow in ionic ones."}, "notes": ["The change that spin–orbit coupling makes to the gap is from HSE06 made self-consistent with it.", "In our tests on 16 gaps under 4 eV, HSE06 with the coupling was 0.2 eV narrower than measured on average, and it can be 1 eV narrower in an ionic crystal.", "Coordinates of k are in the reciprocal axes of the conventional cell."], "caution": "The crystal's structure or ground state is in some doubt; see the notes after the results.", "values": {"band_gap_eV": 1.51, "gap_type": "indirect, but nearly direct", "valence_top_at": "Γ", "conduction_bottom_at": "zone-boundary point k = (0, 0, 0.5)", "least_direct_gap_eV": 1.54, "least_direct_gap_at": "Γ", "band_gap_with_spin_orbit_eV": 1.45, "gap_type_with_spin_orbit": "indirect", "least_direct_gap_with_spin_orbit_eV": 1.49}, "structure": {"cell": {"a": 6.503, "b": 6.98, "c": 7.334, "beta": 110.34}, "sites": [["Cs", "1a", 0, 0, 0], ["Cs", "1a", 0.3583, 0, 0.6839], ["Cs", "1b", 0.0605, 0.5, 0.2926], ["K", "1b", 0.7158, 0.5, 0.6075], ["Au", "2c", 0.5257, 0.2517, 0.1564], ["Sb", "1a", 0.7572, 0, 0.4168], ["Sb", "1b", 0.3199, 0.5, 0.8789]], "relaxed_in": "r²SCAN+rVV10", "starting_structure": "a calculated one from the Open Quantum Materials Database"}, "ground_state": {"method": "r²SCAN+rVV10", "program": "dft", "energy_above_hull_meV_per_atom": 10, "band_gap_eV": 1.17, "band_gap_with_spin_orbit_eV": 1.1, "magnetic_order": "none"}, "notes_on_the_results": {"notes": ["The remaining notes are on the crystal's structure and ground state.", "The crystal's relaxation moved far from the starting structure."]}, "run_times": {"this_property": ["HSE06 single point with band energies, 2 runs (8 atoms): 13 s (20 k-points, bands at 1 k-point) and 40 s (48 k-points, bands at 5 k-points) on 16 vCPUs (Intel Xeon).", "HSE06+SOC single point with band energies (8 atoms, 20 k-points, bands at 1 k-point): 2.6 min on 16 vCPUs (Intel Xeon).", "Together these used 56 vCPU-minutes."]}}